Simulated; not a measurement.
{"formula": "PdGe12Si16P3", "space_group": "P1", "property": "relaxed structure and formation energy", "method": {"name": "r²SCAN", "program": "dft", "known_error": "On alloys and other crystals with few anions or none in our tests, it missed measured formation enthalpies by 0.05 eV per atom and volumes by 1.5% on average. Its competing phases and elements may have used any of our builds. Put on one zero, their energies agreed within 0.13 meV per atom in nine of ten, but about one magnetic run in fifty ended in another state."}, "notes": ["A learned potential took the relaxation's first steps, and DFT finished it. No distortion of lower symmetry was looked for, except any that an order of spins or orbitals brings, so the crystal may be unstable against one.", "The hull is built from a list of measured and predicted phases of these elements, in the same method. Most of those were relaxed by a learned potential and then loosely by DFT, which in a few left the potential's cell as it was.", "In our tests the cohesive energies of 22 transition metals missed by 0.4 eV per atom on average, and a compound carries its elements' errors in proportion.", "A label such as Ge1 counts that element's sites, in the structure's order.", "Our list of phases has no other structure of this formula, so none was compared."], "caution": "Some of these results are doubtful; see the notes after them.", "structure": {"cell": {"a": 6.756, "b": 10.237, "c": 10.321, "alpha": 81.17, "beta": 71.14, "gamma": 83.39}, "sites": [["Pd", "1a", -0.0039, 0.0034, -0.0024], ["Ge", "1a", 0.0154, 0.5137, 0.5043], ["Ge", "1a", 0.0213, 0.3914, 0.8912], ["Ge", "1a", 0.0252, 0.1283, 0.6362], ["Ge", "1a", 0.1322, 0.1986, 0.031], ["Ge", "1a", 0.1407, 0.0884, 0.3955], ["Ge", "1a", 0.1439, 0.3397, 0.6541], ["Ge", "1a", 0.5094, 0.7021, 0.4438], ["Ge", "1a", 0.5099, 0.199, 0.959], ["Ge", "1a", 0.5192, 0.5778, 0.8224], ["Ge", "1a", 0.638, 0.1462, 0.7189], ["Ge", "1a", 0.6455, 0.2771, 0.3357], ["Ge", "1a", 0.6454, 0.6548, 0.2041], ["Si", "1a", 0.0191, 0.7681, 0.7538], ["Si", "1a", 0.0185, 0.8842, 0.3744], ["Si", "1a", 0.0244, 0.2665, 0.2532], ["Si", "1a", 0.0226, 0.6442, 0.1298], ["Si", "1a", 0.132, 0.7189, 0.5249], ["Si", "1a", 0.133, 0.8498, 0.1422], ["Si", "1a", 0.1419, 0.6, 0.8991], ["Si", "1a", 0.1402, 0.4686, 0.2695], ["Si", "1a", 0.4982, 0.8323, 0.0729], ["Si", "1a", 0.5079, 0.9476, 0.6889], ["Si", "1a", 0.5104, 0.4504, 0.1933], ["Si", "1a", 0.5186, 0.3238, 0.5745], ["Si", "1a", 0.6403, 0.5283, 0.5862], ["Si", "1a", 0.6443, 0.7876, 0.8363], ["Si", "1a", 0.6473, 0.4026, 0.9651], ["Si", "1a", 0.6452, 0.9058, 0.4547], ["P", "1a", 0.149, 0.9566, 0.7739], ["P", "1a", 0.516, 0.07, 0.3137], ["P", "1a", 0.6415, 0.0196, 0.0914]], "relaxed_in": "r²SCAN", "before_relaxation": {"source": "a calculated one from the Open Quantum Materials Database", "space_group": "P1", "cell": {"a": 6.811, "b": 10.313, "c": 10.419, "alpha": 81.19, "beta": 71.09, "gamma": 83.45}, "sites": [["Pd", "1a", 0, 0, 0], ["Ge", "1a", 0.0153, 0.5152, 0.5037], ["Ge", "1a", 0.0197, 0.3922, 0.8908], ["Ge", "1a", 0.0262, 0.1271, 0.6353], ["Ge", "1a", 0.1309, 0.1986, 0.0313], ["Ge", "1a", 0.1421, 0.0871, 0.3943], ["Ge", "1a", 0.1437, 0.34, 0.6531], ["Ge", "1a", 0.509, 0.7022, 0.4444], ["Ge", "1a", 0.5105, 0.1979, 0.9591], ["Ge", "1a", 0.5175, 0.578, 0.8223], ["Ge", "1a", 0.6374, 0.1458, 0.7178], ["Ge", "1a", 0.6462, 0.2771, 0.335], ["Ge", "1a", 0.6481, 0.6541, 0.2041], ["Si", "1a", 0.0169, 0.7687, 0.7558], ["Si", "1a", 0.0189, 0.882, 0.3761], ["Si", "1a", 0.0256, 0.2666, 0.2532], ["Si", "1a", 0.0257, 0.6436, 0.1298], ["Si", "1a", 0.1312, 0.7197, 0.5277], ["Si", "1a", 0.1369, 0.8478, 0.1452], ["Si", "1a", 0.1399, 0.601, 0.8998], ["Si", "1a", 0.1414, 0.4686, 0.2693], ["Si", "1a", 0.5008, 0.8318, 0.0732], ["Si", "1a", 0.5069, 0.9467, 0.6891], ["Si", "1a", 0.5107, 0.4502, 0.1925], ["Si", "1a", 0.5186, 0.3243, 0.5736], ["Si", "1a", 0.6398, 0.5281, 0.5861], ["Si", "1a", 0.6429, 0.7881, 0.837], ["Si", "1a", 0.6453, 0.4028, 0.9652], ["Si", "1a", 0.6464, 0.9054, 0.4553], ["P", "1a", 0.1486, 0.957, 0.7755], ["P", "1a", 0.5184, 0.0686, 0.3133], ["P", "1a", 0.6451, 0.0189, 0.0912]]}}, "values": {"formation_energy_eV_per_atom": 0.015, "energy_above_hull_meV_per_atom": 82, "cohesive_energy_eV_per_atom": 4.22, "band_gap_eV": 0.0, "states_at_fermi_level_per_eV_per_atom": 0.12, "unenhanced_sommerfeld_coefficient_mJ_per_K2_per_mol_of_atoms": 0.29, "density_g_per_cm3": 3.79, "volume_Å3_per_atom": 20.81, "magnetic_order": "ferromagnetic", "kind_of_order_is_decided_in_this_method": false, "net_moment_μB_per_formula_unit": 0.8, "dimensions_of_bonding": 3, "is_polar": true, "nearest_neighbours_Å": {"Pd–P": 2.27, "Si–P": 2.27, "P–P": 2.29, "Pd–Si": 2.32, "Si–Si": 2.33, "Ge–P": 2.34, "Ge–Si": 2.36}, "neighbours": {"Pd": "2 P at 2.27 and 2.31 Å, 1 Si at 2.32 Å and 1 Ge at 2.41 Å [PdP₂SiGe tetrahedron, angles 98 to 120°]", "Ge1, Ge7 and Ge12": "3 Si at 2.39 to 2.41 Å and 1 Ge at 2.45 Å", "Ge2 and Ge10": "2 Si at 2.39 to 2.41 Å and 2 Ge at 2.44 to 2.47 Å", "Ge3": "1 P at 2.34 Å and 3 Ge (1 at 2.43, 1 at 2.45 and 1 at 2.47 Å)", "Ge4": "1 Si at 2.36 Å, 1 Pd at 2.41 Å and 2 Ge at 2.42 and 2.45 Å", "Ge5": "2 Si at 2.39 and 2.40 Å, 1 P at 2.39 Å and 1 Ge at 2.43 Å", "Ge6": "1 Si at 2.39 Å and 3 Ge (1 at 2.44 and 2 at 2.45 Å)", "Ge8": "1 P at 2.38 Å, 1 Si at 2.39 Å and 2 Ge at 2.42 and 2.47 Å", "Ge9": "4 Si (2 at 2.41, 1 at 2.42 and 1 at 2.44 Å) [tetrahedron]", "Ge11": "3 Si (2 at 2.42 and 1 at 2.44 Å) and 1 P at 2.45 Å [GeSi₃P tetrahedron]", "Si1": "1 P at 2.27 Å and 3 Si (1 at 2.35, 1 at 2.36 and 1 at 2.39 Å)", "Si2, Si4 and Si8": "3 Si at 2.34 to 2.38 Å and 1 Ge at 2.39 to 2.41 Å", "Si3, Si12, Si13 and Si15": "1 Si at 2.34 to 2.37 Å and 3 Ge at 2.36 to 2.44 Å", "Si5, Si7 and Si11": "2 Si at 2.34 to 2.36 Å and 2 Ge at 2.39 to 2.42 Å", "Si6": "1 Pd at 2.32 Å and 3 Si (1 at 2.33, 1 at 2.34 and 1 at 2.35 Å)", "Si9, Si10 and Si16": "1 P at 2.29 to 2.33 Å, 2 Si at 2.33 to 2.41 Å and 1 Ge at 2.40 to 2.41 Å", "Si14": "3 Si (1 at 2.38, 1 at 2.39 and 1 at 2.41 Å) and 1 Ge at 2.44 Å", "P1": "2 Si at 2.27 and 2.29 Å, 1 Pd at 2.31 Å and 1 Ge at 2.34 Å [PSi₂PdGe tetrahedron, angles 106 to 117°]", "P2": "1 P at 2.29 Å, 1 Si at 2.33 Å and 2 Ge at 2.39 and 2.45 Å", "P3": "1 Pd at 2.27 Å, 1 P at 2.29 Å, 1 Si at 2.30 Å and 1 Ge at 2.38 Å"}, "lowest_mixture_of_other_formulas": [{"formula": "Si", "share_of_atoms": 0.391}, {"formula": "Ge", "share_of_atoms": 0.375}, {"formula": "SiP", "space_group": "Cmc2_1", "share_of_atoms": 0.188, "formation_energy_eV_per_atom": -0.182, "structure_is_from": "the Materials Project"}, {"formula": "Pd2Si", "space_group": "P-62m", "share_of_atoms": 0.047, "formation_energy_eV_per_atom": -0.683, "structure_is_from": "the Materials Project"}], "energy_above_that_mixture_meV_per_atom": 82}, "notes_on_the_results": {"notes": ["The states at the Fermi level are averaged over about 0.1 eV. Its bands overlap so little that this average may be what gives it most of them, so they and the Sommerfeld coefficient are only rough.", "The formation energy is relative to fcc Pd (ferromagnetic in r²SCAN, unlike the real metal; the moments lower that metal by about 10 meV per Pd atom), diamond Ge, diamond Si and black P (measured enthalpies usually start from red P or else from white P, which lies higher).", "The magnetic order is undecided, since no order with opposed spins was tried. DFT often gives a metal weak moments that the real one lacks, so this one's may not be real.", "It has no gap, as the valence and conduction bands overlap, by at least 0.12 eV."]}, "run_times": {"relaxation_and_ground_state": ["The learned potential PET-MAD, first guess at the structure, which DFT may not use (32 atoms): 15 s on 4 vCPUs (AMD EPYC).", "r²SCAN single point, 6 runs (32 atoms): from 26 s (60 k-points, light settings) to 3.5 min (168 k-points, spin-polarised) on 16 vCPUs (AMD EPYC), summing to 8.4 min.", "r²SCAN relaxation (32 atoms, 72 k-points, spin-polarised, 5 steps): 2.5 min on 16 vCPUs (AMD EPYC).", "r²SCAN single point with band energies, 3 runs (32 atoms, 168 k-points, spin-polarised): from 3.5 min (bands at 15 k-points) to 5.9 min (bands at 214 k-points) on 16 vCPUs (AMD EPYC), summing to 14 min.", "Together these used 6.6 vCPU-hours."]}}